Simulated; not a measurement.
{"formula": "InAs", "space_group": "P6_3mc", "property": "point defect", "of": {"defect": "interstitial As"}, "method": {"name": "r²SCAN+rVV10 supercell at one k-point, searched from several starting structures in PBEsol, corrected for its size, and set against HSE06's band edges", "program": "VASP 6.6.1, with our DFT code for the band edges and the permittivity, and pydefect 0.10.1 for the correction", "known_error": "This sort of defect wasn't checked systematically, but donors' levels deeper than 0.1 eV were 0.4 eV from measured ones on average, and anion vacancies' 0.6 eV; formation energies were 0.5 eV off for Schottky and Frenkel pairs, nearly all in halides, and a like calculation of neutral oxygen vacancies was 0.8 eV off."}, "notes": ["Each charge's spin was chosen in PBEsol, at a k-point that splits degenerate levels, so a higher one may be the true one. Only the nearest neighbours are listed, so longer bonds may be left out."], "caution": "Some of these results are doubtful; see the notes after them.", "structure": {"cell": {"a": 4.291, "c": 7.054}, "sites": [["In", "2b", "1/3", "2/3", 0], ["As", "2b", "1/3", "2/3", 0.3743]], "relaxed_in": "r²SCAN+rVV10", "starting_structure": "a calculated one from the Open Quantum Materials Database"}, "values": {"host_band_gap_eV": 0.47, "stable_charges": [1, 0], "transition_levels": [{"charges": "+1/0", "above_valence_band_eV": 0.36, "below_conduction_band_eV": 0.1}], "formation_energy_with_fermi_level_at_valence_band_top_eV": {"+1": 2.15, "0": 2.52, "-1": 3.4}, "formation_energy_with_fermi_level_in_mid_gap_eV": 2.39, "growth_for_these_energies": {"favours_the_defect": "most", "chemical_potentials_from_elements_at_0_K_eV": {"As": 0.0}, "in_equilibrium_with": ["elemental As"]}, "opposite_growth": {"chemical_potentials_from_elements_at_0_K_eV": {"As": -0.71}, "in_equilibrium_with": ["elemental In"], "adds_to_formation_energy_eV": 0.71}, "unpaired_electrons": {"+1": 0, "0": 1}}, "ground_state": {"method": "r²SCAN+rVV10", "program": "our DFT code", "energy_above_hull_meV_per_atom": 7, "magnetic_order": "none"}, "notes_on_the_results": {"notes": ["Charges from +1 to −3 were calculated, in a supercell of 48 atoms whose images lie 11.1 Å apart. There, at one mean-value k-point, away from Γ, VASP relaxed 19 defect structures with PBEsol, and then, with r²SCAN+rVV10, the best at each charge that the defect held. A relaxation stops, often at its first step in the second functional, once it is predicted to gain under 4 meV more in the first or 8 meV in the second, and that gain is counted. One that runs out of steps may have up to 50 meV left. The size correction (after Kumagai and Oba) uses a static permittivity of 13.1 to 14.5 by axis, from our DFT code's perturbation theory with r²SCAN. That functional gives this crystal a direct gap of only 0.21 eV, so the permittivity is a rough one, from a coarse k-mesh that avoids the points of high symmetry.", "Aligned by the mean electrostatic potential, HSE06's valence-band top lies 0.14 eV below r²SCAN+rVV10's, and its conduction-band bottom 0.15 eV above r²SCAN+rVV10's, whose gap is 0.18 eV with the supercell's settings. Unless it is said below, a deep level stays put while those edges move, so its depth changes by that edge's shift.", "No negative state was found to be stable in the gap (though the crossing (0/−1) lies only 0.41 eV inside the conduction band).", "At a charge of 0, with one unpaired electron and 62% of the atoms' spin on two As, it has 1 As at 2.48 Å and 3 In at 2.58 to 2.84 Å, and one As atom has moved 1.5 Å away from it. At a charge of +1, it has 2 As at 2.46 to 2.69 Å and 2 In at 2.64 to 2.89 Å, and one As atom has moved 1.1 Å off its site.", "With the Fermi level at the valence-band top, the formation energy is 5.82 eV at a charge of −2 and 7.17 eV at −3. By these runs those charges are never stable, and in a larger cell the defect may not keep them.", "The remaining notes are on the crystal's structure and ground state.", "The crystal lies 7 meV per atom above another structure of this formula, a measured one (COD 1537448) in space group F-43m.", "In r²SCAN+rVV10, a gap as narrow as this crystal's is often half the real one, or less."]}, "run_times": {"this_property": ["Our DFT code, r²SCAN single point, 2 runs (4 atoms): 6 s (108 k-points) and 10 s (486 k-points) on 4 vCPUs (Intel Xeon).", "Our DFT code, r²SCAN single point with band energies, 3 runs (4 atoms): from 6 s (245 k-points, bands at 3 k-points) to 14 s (245 k-points, bands at 112 k-points) on 4 vCPUs, summing to 28 s.", "Our DFT code, HSE06 single point (4 atoms, 196 k-points): 16 s on 16 vCPUs (AMD EPYC).", "Our DFT code, HSE06 single point with band energies (4 atoms, 196 k-points, bands at 3 k-points): 43 s on 16 vCPUs (AMD EPYC).", "Our DFT code, r²SCAN DFPT permittivity and Born charges with their ground state (4 atoms, 75 k-points): 95 s on 4 vCPUs (AMD EPYC).", "Our DFT code, r²SCAN DFPT Γ-point phonons with their ground state (4 atoms, 75 k-points): 3.8 min on 4 vCPUs (AMD EPYC).", "pydefect, finite-size charge corrections, 21 runs: 2 to 3 s each on 4 vCPUs (Intel Xeon), summing to 43 s.", "Its runs, timed or not, include those on the perfect crystal, and any on an element, but not those behind its hull of competing phases."]}}